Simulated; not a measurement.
{"material": "amorphous Ti₀.₈Be₀.₂O₁.₈ on 4H-SiC", "family": "amorphous insulators on GaN and silicon carbide", "design": {"channel": "4H-SiC", "host": "Ti", "guest": "Be", "share": 0.2, "nitrogen": 0}, "what": "one periodic stack of amorphous Ti₀.₈Be₀.₂O₁.₈ and 4H-SiC(0001), with two interfaces", "formula": "Be7Ti28C120H24O75Si120", "method": "Quenched from the melt with the learned potential PET-MAD, and partly relaxed in r²SCAN with the channel's inner planes held. The barriers use this stack's line-up, HSE06 edges for the channel, and dielectric-dependent PBE0 edges for the vibrating glass. The channel is two mirrored halves, whose backs are capped with hydrogen and face each other across a gap.", "check_against_measurements": {"summary": "Barriers for holes were compared with 18 photoemission values from three groups, mostly of simple oxides on GaN. A change of insulator within one group's values was 0.63 eV off, against 1.03 eV for predicting no change, but among the metal oxides alone it was hardly better than predicting no change. Barriers for electrons failed the same check (1.6 eV off, no better than no change), and oxynitrides, the interface's own dipole and the other properties are unchecked.", "properties": {"barrier for holes": {"bar": "missed, with an error in a change of 0.63 eV, where 0.5 was allowed and predicting no change gives 1.03", "least_change_taken_as_resolved": "0.65 eV"}}, "failed": {"barrier for electrons": "an error in a change of 1.63 eV, against a bar of 0.50 and 1.60 for predicting no change"}}, "known_limit": "Against 12 measured cases on GaN and SiC, ten of this method's conduction edges were within about 0.8 eV, as often high as low. MgO's was about 3 eV too low, and that of an oxide of Al and Ti 1.5 eV too high. So a change in the barrier for electrons between insulators was no better than predicting none.", "caveats": ["By our own rule, a cell is partly crystallised if its cations' strongest Bragg peak is over half a perfect crystal's. Glassy ones have 0.15 to 0.4 of it, and some lie between.", "The hybrid's gaps of these glasses can miss those of real films by about 2 eV either way. Silica's is 9.9 eV against a measured 8.9 (Afanas'ev and Stesmans, 2000), and MgO's barriers on GaN are 2.3 eV for holes and 0.1 for electrons, against a measured 1.2 and 2.8 (Supardan and colleagues, 2019)."], "quench_ps": 14.4, "partly_crystallised": false, "strongest_bragg_peak_of_the_cations": 0.219, "barriers_ev": {"electrons": -0.631, "holes": 2.284}, "r2scan_gap_at_one_k_point_ev": 1.749, "largest_force_left_ev_angstrom": 0.102, "structure_from_learned_potential": {"lattice_angstrom": [[9.228, 5.328, 0.0], [-9.228, 5.328, 0.0], [0.0, 0.0, 42.464]], "sites_fractional": [["Si", 1.0, 0.5025, 0.6454], ["Si", 0.1609, 0.8344, 0.6449], ["Si", 0.0006, 0.003, 0.6452], ["Si", 0.1638, 0.3341, 0.6452], ["Si", 0.3299, 0.6755, 0.6468], ["Si", 0.3301, 0.171, 0.6461], ["Si", 0.5011, 0.5085, 0.6466], ["Si", 0.66, 0.838, 0.6456], ["Si", 0.4965, 0.002, 0.6438], ["Si", 0.6636, 0.3327, 0.6478], ["Si", 0.8295, 0.6749, 0.646], ["Si", 0.834, 0.1718, 0.6456], ["C", 0.1637, 0.6694, 0.6302], ["C", 0.3289, 0.0033, 0.6309], ["C", 0.1653, 0.1697, 0.6299], ["C", 0.3314, 0.505, 0.6325], ["C", 0.4958, 0.8353, 0.6295], ["C", 0.4994, 0.3379, 0.6323], ["C", 0.6643, 0.6724, 0.6302], ["C", 0.8317, 0.0027, 0.6317], ["C", 0.6662, 0.1698, 0.6307], ["C", 0.8305, 0.5034, 0.633], ["C", 0.9969, 0.8359, 0.6298], ["C", 0.9996, 0.3367, 0.63], ["Si", 0.1663, 0.667, 0.5861], ["Si", 0.3322, 0.0006, 0.5863], ["Si", 0.1665, 0.1671, 0.586], ["Si", 0.3331, 0.5012, 0.587], ["Si", 0.4991, 0.833, 0.5858], ["Si", 0.5001, 0.3342, 0.587], ["Si", 0.6663, 0.6677, 0.5862], ["Si", 0.8329, 0.0003, 0.5866], ["Si", 0.6669, 0.1676, 0.5863], ["Si", 0.8326, 0.5005, 0.5871], ["Si", 0.9993, 0.8335, 0.5859], ["Si", 0.0, 0.3339, 0.586], ["C", 0.1667, 0.5, 0.5714], ["C", 0.3333, 0.8333, 0.5714], ["C", 0.1667, 1.0, 0.5714], ["C", 0.3333, 0.3333, 0.5714], ["C", 0.5, 0.6667, 0.5714], ["C", 0.5, 0.1667, 0.5714], ["C", 0.6667, 0.5, 0.5714], ["C", 0.8333, 0.8333, 0.5714], ["C", 0.6667, 1.0, 0.5714], ["C", 0.8333, 0.3333, 0.5714], ["C", 0.0, 0.6667, 0.5714], ["C", 0.0, 0.1667, 0.5714], ["Si", 0.1667, 0.5, 0.5268], ["Si", 0.3333, 0.8333, 0.5268], ["Si", 0.1667, 1.0, 0.5268], ["Si", 0.3333, 0.3333, 0.5268], ["Si", 0.5, 0.6667, 0.5268], ["Si", 0.5, 0.1667, 0.5268], ["Si", 0.6667, 0.5, 0.5268], ["Si", 0.8333, 0.8333, 0.5268], ["Si", 0.6667, 1.0, 0.5268], ["Si", 0.8333, 0.3333, 0.5268], ["Si", 0.0, 0.6667, 0.5268], ["Si", 0.0, 0.1667, 0.5268], ["C", 0.1667, 0.6667, 0.5119], ["C", 0.3333, 0.0, 0.5119], ["C", 0.1667, 0.1667, 0.5119], ["C", 0.3333, 0.5, 0.5119], ["C", 0.5, 0.8333, 0.5119], ["C", 0.5, 0.3333, 0.5119], ["C", 0.6667, 0.6667, 0.5119], ["C", 0.8333, 0.0, 0.5119], ["C", 0.6667, 0.1667, 0.5119], ["C", 0.8333, 0.5, 0.5119], ["C", 0.0, 0.8333, 0.5119], ["C", 0.0, 0.3333, 0.5119], ["Si", 0.1667, 0.6667, 0.4675], ["Si", 0.3333, 0.0, 0.4675], ["Si", 0.1667, 0.1667, 0.4675], ["Si", 0.3333, 0.5, 0.4675], ["Si", 0.5, 0.8333, 0.4675], ["Si", 0.5, 0.3333, 0.4675], ["Si", 0.6667, 0.6667, 0.4675], ["Si", 0.8333, 0.0, 0.4675], ["Si", 0.6667, 0.1667, 0.4675], ["Si", 0.8333, 0.5, 0.4675], ["Si", 0.0, 0.8333, 0.4675], ["Si", 0.0, 0.3333, 0.4675], ["C", 1.0, 0.5, 0.4528], ["C", 0.1667, 0.8333, 0.4528], ["C", 0.0, 0.0, 0.4528], ["C", 0.1667, 0.3333, 0.4528], ["C", 0.3333, 0.6667, 0.4528], ["C", 0.3333, 0.1667, 0.4528], ["C", 0.5, 0.5, 0.4528], ["C", 0.6667, 0.8333, 0.4528], ["C", 0.5, 1.0, 0.4528], ["C", 0.6667, 0.3333, 0.4528], ["C", 0.8333, 0.6667, 0.4528], ["C", 0.8333, 0.1667, 0.4528], ["Si", 1.0, 0.5, 0.4082], ["Si", 0.1667, 0.8333, 0.4082], ["Si", 0.0, 0.0, 0.4082], ["Si", 0.1667, 0.3333, 0.4082], ["Si", 0.3333, 0.6667, 0.4082], ["Si", 0.3333, 0.1667, 0.4082], ["Si", 0.5, 0.5, 0.4082], ["Si", 0.6667, 0.8333, 0.4082], ["Si", 0.5, 1.0, 0.4082], ["Si", 0.6667, 0.3333, 0.4082], ["Si", 0.8333, 0.6667, 0.4082], ["Si", 0.8333, 0.1667, 0.4082], ["C", 0.1667, 0.6667, 0.3933], ["C", 0.3333, 0.0, 0.3933], ["C", 0.1667, 0.1667, 0.3933], ["C", 0.3333, 0.5, 0.3933], ["C", 0.5, 0.8333, 0.3933], ["C", 0.5, 0.3333, 0.3933], ["C", 0.6667, 0.6667, 0.3933], ["C", 0.8333, 0.0, 0.3933], ["C", 0.6667, 0.1667, 0.3933], ["C", 0.8333, 0.5, 0.3933], ["C", 0.0, 0.8333, 0.3933], ["C", 0.0, 0.3333, 0.3933], ["H", 0.1667, 0.6667, 0.3681], ["H", 0.3333, 0.0, 0.3681], ["H", 0.1667, 0.1667, 0.3681], ["H", 0.3333, 0.5, 0.3681], ["H", 0.5, 0.8333, 0.3681], ["H", 0.5, 0.3333, 0.3681], ["H", 0.6667, 0.6667, 0.3681], ["H", 0.8333, 0.0, 0.3681], ["H", 0.6667, 0.1667, 0.3681], ["H", 0.8333, 0.5, 0.3681], ["H", 0.0, 0.8333, 0.3681], ["H", 0.0, 0.3333, 0.3681], ["Si", 0.9967, 0.4963, 0.9989], ["Si", 0.1675, 0.8313, 0.0009], ["Si", 0.0024, 0.9985, 0.0016], ["Si", 0.1669, 0.3342, 0.9982], ["Si", 0.334, 0.6634, 0.999], ["Si", 0.3366, 0.17, 0.0009], ["Si", 0.5032, 0.5001, 0.0009], ["Si", 0.6683, 0.8305, 0.9994], ["Si", 0.5012, 0.0002, 0.9956], ["Si", 0.6676, 0.3317, 0.9991], ["Si", 0.8342, 0.6661, 0.0013], ["Si", 0.8396, 0.1677, 0.998], ["C", 0.1664, 0.6632, 0.0137], ["C", 0.3354, 0.0001, 0.0136], ["C", 0.1677, 0.1683, 0.0144], ["C", 0.3344, 0.4977, 0.0143], ["C", 0.5006, 0.8333, 0.0128], ["C", 0.5043, 0.3346, 0.0154], ["C", 0.6679, 0.6658, 0.0156], ["C", 0.8345, 0.9994, 0.014], ["C", 0.6693, 0.1652, 0.0127], ["C", 0.8328, 0.4985, 0.0145], ["C", 0.0012, 0.8317, 0.0161], ["C", 0.0021, 0.334, 0.0144], ["Si", 0.1665, 0.6656, 0.0588], ["Si", 0.3342, 0.0001, 0.0586], ["Si", 0.1668, 0.1674, 0.0591], ["Si", 0.3332, 0.4994, 0.059], ["Si", 0.5001, 0.8338, 0.0582], ["Si", 0.5012, 0.3338, 0.0595], ["Si", 0.6667, 0.6665, 0.0596], ["Si", 0.8331, 0.0001, 0.0589], ["Si", 0.667, 0.1661, 0.0581], ["Si", 0.833, 0.4993, 0.0591], ["Si", 0.0001, 0.833, 0.0599], ["Si", 0.0004, 0.3336, 0.0588], ["C", 0.1667, 0.5, 0.074], ["C", 0.3333, 0.8333, 0.074], ["C", 0.1667, 1.0, 0.074], ["C", 0.3333, 0.3333, 0.074], ["C", 0.5, 0.6667, 0.074], ["C", 0.5, 0.1667, 0.074], ["C", 0.6667, 0.5, 0.074], ["C", 0.8333, 0.8333, 0.074], ["C", 0.6667, 1.0, 0.074], ["C", 0.8333, 0.3333, 0.074], ["C", 0.0, 0.6667, 0.074], ["C", 0.0, 0.1667, 0.074], ["Si", 0.1667, 0.5, 0.1186], ["Si", 0.3333, 0.8333, 0.1186], ["Si", 0.1667, 1.0, 0.1186], ["Si", 0.3333, 0.3333, 0.1186], ["Si", 0.5, 0.6667, 0.1186], ["Si", 0.5, 0.1667, 0.1186], ["Si", 0.6667, 0.5, 0.1186], ["Si", 0.8333, 0.8333, 0.1186], ["Si", 0.6667, 1.0, 0.1186], ["Si", 0.8333, 0.3333, 0.1186], ["Si", 0.0, 0.6667, 0.1186], ["Si", 0.0, 0.1667, 0.1186], ["C", 0.1667, 0.6667, 0.1334], ["C", 0.3333, 0.0, 0.1334], ["C", 0.1667, 0.1667, 0.1334], ["C", 0.3333, 0.5, 0.1334], ["C", 0.5, 0.8333, 0.1334], ["C", 0.5, 0.3333, 0.1334], ["C", 0.6667, 0.6667, 0.1334], ["C", 0.8333, 0.0, 0.1334], ["C", 0.6667, 0.1667, 0.1334], ["C", 0.8333, 0.5, 0.1334], ["C", 0.0, 0.8333, 0.1334], ["C", 0.0, 0.3333, 0.1334], ["Si", 0.1667, 0.6667, 0.1779], ["Si", 0.3333, 0.0, 0.1779], ["Si", 0.1667, 0.1667, 0.1779], ["Si", 0.3333, 0.5, 0.1779], ["Si", 0.5, 0.8333, 0.1779], ["Si", 0.5, 0.3333, 0.1779], ["Si", 0.6667, 0.6667, 0.1779], ["Si", 0.8333, 0.0, 0.1779], ["Si", 0.6667, 0.1667, 0.1779], ["Si", 0.8333, 0.5, 0.1779], ["Si", 0.0, 0.8333, 0.1779], ["Si", 0.0, 0.3333, 0.1779], ["C", 1.0, 0.5, 0.1926], ["C", 0.1667, 0.8333, 0.1926], ["C", 0.0, 0.0, 0.1926], ["C", 0.1667, 0.3333, 0.1926], ["C", 0.3333, 0.6667, 0.1926], ["C", 0.3333, 0.1667, 0.1926], ["C", 0.5, 0.5, 0.1926], ["C", 0.6667, 0.8333, 0.1926], ["C", 0.5, 1.0, 0.1926], ["C", 0.6667, 0.3333, 0.1926], ["C", 0.8333, 0.6667, 0.1926], ["C", 0.8333, 0.1667, 0.1926], ["Si", 1.0, 0.5, 0.2372], ["Si", 0.1667, 0.8333, 0.2372], ["Si", 0.0, 0.0, 0.2372], ["Si", 0.1667, 0.3333, 0.2372], ["Si", 0.3333, 0.6667, 0.2372], ["Si", 0.3333, 0.1667, 0.2372], ["Si", 0.5, 0.5, 0.2372], ["Si", 0.6667, 0.8333, 0.2372], ["Si", 0.5, 1.0, 0.2372], ["Si", 0.6667, 0.3333, 0.2372], ["Si", 0.8333, 0.6667, 0.2372], ["Si", 0.8333, 0.1667, 0.2372], ["C", 0.1667, 0.6667, 0.252], ["C", 0.3333, 0.0, 0.252], ["C", 0.1667, 0.1667, 0.252], ["C", 0.3333, 0.5, 0.252], ["C", 0.5, 0.8333, 0.252], ["C", 0.5, 0.3333, 0.252], ["C", 0.6667, 0.6667, 0.252], ["C", 0.8333, 0.0, 0.252], ["C", 0.6667, 0.1667, 0.252], ["C", 0.8333, 0.5, 0.252], ["C", 0.0, 0.8333, 0.252], ["C", 0.0, 0.3333, 0.252], ["H", 0.1667, 0.6667, 0.2772], ["H", 0.3333, 0.0, 0.2772], ["H", 0.1667, 0.1667, 0.2772], ["H", 0.3333, 0.5, 0.2772], ["H", 0.5, 0.8333, 0.2772], ["H", 0.5, 0.3333, 0.2772], ["H", 0.6667, 0.6667, 0.2772], ["H", 0.8333, 0.0, 0.2772], ["H", 0.6667, 0.1667, 0.2772], ["H", 0.8333, 0.5, 0.2772], ["H", 0.0, 0.8333, 0.2772], ["H", 0.0, 0.3333, 0.2772], ["Ti", 0.8367, 0.3548, 0.9308], ["O", 0.6516, 0.3813, 0.8464], ["O", 0.6583, 0.3166, 0.6863], ["O", 0.1495, 0.5056, 0.7335], ["Ti", 0.9435, 0.9797, 0.8885], ["O", 0.5194, 0.5377, 0.6847], ["O", 0.2997, 0.8105, 0.7388], ["O", 0.5755, 0.0494, 0.7358], ["Ti", 0.7557, 0.5261, 0.8717], ["Ti", 0.2035, 0.2049, 0.7135], ["Ti", 0.2882, 0.0083, 0.8847], ["O", 0.337, 0.581, 0.79], ["O", 0.4564, 0.1629, 0.8101], ["Be", 0.2957, 0.5558, 0.8311], ["Ti", 0.8648, 0.2501, 0.8001], ["O", 0.853, 0.2751, 0.8452], ["O", 0.6116, 0.7488, 0.7982], ["O", 0.2476, 0.8933, 0.8468], ["Ti", 0.6569, 0.241, 0.726], ["O", 0.2167, 0.4769, 0.8971], ["O", 0.8424, 0.4358, 0.7966], ["O", 0.9989, 0.9384, 0.8518], ["O", 0.5713, 0.0239, 0.8428], ["O", 0.5104, 0.6539, 0.913], ["Ti", 0.9875, 0.3252, 0.7124], ["O", 0.3649, 0.3633, 0.9131], ["O", 0.1222, 0.9224, 0.9058], ["O", 0.6745, 0.1677, 0.9085], ["O", 0.9484, 0.6547, 0.8396], ["O", 0.4984, 0.0027, 0.9578], ["O", 0.8391, 0.6766, 0.9622], ["O", 0.1882, 0.2583, 0.792], ["Ti", 0.4025, 0.8497, 0.8515], ["O", 0.1521, 0.317, 0.6841], ["O", 0.3271, 0.6419, 0.9607], ["O", 0.0111, 0.7023, 0.7319], ["O", 0.49, 0.9955, 0.6813], ["O", 0.0779, 0.2797, 0.8567], ["O", 0.79, 0.002, 0.8783], ["Ti", 0.324, 0.2258, 0.8171], ["Ti", 0.0458, 0.0743, 0.7768], ["Ti", 0.208, 0.4235, 0.7663], ["Ti", 0.725, 0.1238, 0.8712], ["O", 0.5271, 0.7611, 0.7404], ["O", 0.8522, 0.192, 0.6838], ["O", 0.8659, 0.182, 0.9599], ["Ti", 0.5488, 0.5838, 0.8269], ["O", 0.3571, 0.1999, 0.9633], ["O", 0.8935, 0.4747, 0.893], ["O", 0.9665, 0.4782, 0.9603], ["Ti", 0.0091, 0.8401, 0.9426], ["O", 0.4363, 0.1502, 0.9106], ["O", 0.1827, 0.039, 0.8022], ["Ti", 0.6666, 0.6756, 0.9329], ["O", 0.7139, 0.5803, 0.8014], ["O", 0.0178, 0.003, 0.6835], ["O", 0.0723, 0.1491, 0.9082], ["Ti", 0.0584, 0.8562, 0.8231], ["O", 0.1157, 0.0259, 0.7385], ["Be", 0.4931, 0.4099, 0.7553], ["Ti", 0.9854, 0.8456, 0.7127], ["O", 0.5823, 0.3218, 0.7532], ["O", 0.0159, 0.4999, 0.6842], ["O", 0.1359, 0.8166, 0.6833], ["O", 0.1478, 0.5572, 0.8421], ["O", 0.6719, 0.6401, 0.858], ["O", 0.6109, 0.5736, 0.7461], ["Ti", 0.7463, 0.7248, 0.7759], ["O", 0.6367, 0.8372, 0.6842], ["O", 0.6586, 0.4906, 0.9105], ["O", 0.3185, 0.1804, 0.6846], ["O", 0.8455, 0.3144, 0.7379], ["O", 0.8942, 0.1008, 0.7908], ["Ti", 0.0356, 0.4096, 0.8746], ["O", 0.4314, 0.6988, 0.8454], ["O", 0.0527, 0.4086, 0.7909], ["O", 0.3227, 0.7021, 0.6849], ["Be", 0.525, 0.0512, 0.8058], ["O", 0.672, 0.1789, 0.7917], ["Ti", 0.0241, 0.572, 0.8117], ["O", 0.1321, 0.7437, 0.7921], ["Be", 0.2856, 0.8216, 0.7756], ["O", 0.3335, 0.3536, 0.7398], ["O", 0.6648, 0.3313, 0.9595], ["O", 0.0093, 0.9881, 0.9629], ["Be", 0.478, 0.75, 0.7798], ["O", 0.9355, 0.8633, 0.7908], ["Ti", 0.3395, 0.5213, 0.9318], ["Ti", 0.4792, 0.8781, 0.7151], ["O", 0.3509, 0.4339, 0.8428], ["O", 0.6732, 0.8095, 0.9614], ["Ti", 0.4896, 0.3155, 0.9338], ["O", 0.1485, 0.82, 0.9624], ["O", 0.4274, 0.8762, 0.7952], ["O", 0.2859, 0.1696, 0.8611], ["O", 0.8212, 0.8218, 0.7344], ["Be", 0.5112, 0.0495, 0.9231], ["Ti", 0.637, 0.3484, 0.7998], ["Ti", 0.1454, 0.6706, 0.7131], ["O", 0.5107, 0.5044, 0.9614], ["Be", 0.0165, 0.2296, 0.9378], ["O", 0.8471, 0.8049, 0.9116], ["Ti", 0.2348, 0.3043, 0.8788], ["Ti", 0.6346, 0.6892, 0.7119], ["O", 0.0536, 0.2275, 0.7393], ["O", 0.4068, 0.9169, 0.8928], ["O", 0.9553, 0.2966, 0.9109], ["O", 0.8232, 0.7031, 0.6842], ["O", 0.1631, 0.3388, 0.9591], ["O", 0.4745, 0.3975, 0.7962]]}, "structure_after_r2scan": {"lattice_angstrom": [[9.228, 5.328, 0.0], [-9.228, 5.328, 0.0], [0.0, 0.0, 42.464]], "sites_fractional": [["Si", 0.0016, 0.5018, 0.6452], ["Si", 0.1618, 0.8331, 0.6446], ["Si", 0.0021, 0.0026, 0.6452], ["Si", 0.1649, 0.333, 0.6447], ["Si", 0.3311, 0.6745, 0.6462], ["Si", 0.3316, 0.1702, 0.6455], ["Si", 0.5016, 0.5065, 0.646], ["Si", 0.661, 0.837, 0.6455], ["Si", 0.4985, 0.0026, 0.6444], ["Si", 0.665, 0.3325, 0.647], ["Si", 0.8303, 0.6733, 0.6455], ["Si", 0.8341, 0.1712, 0.6455], ["C", 0.1647, 0.6686, 0.63], ["C", 0.3304, 0.0022, 0.6312], ["C", 0.1663, 0.1689, 0.6297], ["C", 0.3322, 0.5041, 0.6324], ["C", 0.4974, 0.8359, 0.6298], ["C", 0.5004, 0.3371, 0.6319], ["C", 0.6651, 0.6715, 0.6302], ["C", 0.8327, 0.0022, 0.632], ["C", 0.6668, 0.1691, 0.6305], ["C", 0.8323, 0.5031, 0.6329], ["C", 0.9979, 0.8352, 0.6299], ["C", 0.0001, 0.3357, 0.63], ["Si", 0.1664, 0.6668, 0.5859], ["Si", 0.3325, 0.0003, 0.5863], ["Si", 0.1666, 0.1668, 0.5858], ["Si", 0.3332, 0.501, 0.5868], ["Si", 0.4994, 0.8333, 0.5859], ["Si", 0.5002, 0.334, 0.5867], ["Si", 0.6664, 0.6676, 0.5861], ["Si", 0.833, 0.0001, 0.5866], ["Si", 0.6669, 0.1672, 0.5862], ["Si", 0.833, 0.5004, 0.5869], ["Si", 0.9994, 0.8335, 0.5858], ["Si", 0.0, 0.3337, 0.5859], ["C", 0.1667, 0.5, 0.5714], ["C", 0.3333, 0.8333, 0.5714], ["C", 0.1667, 1.0, 0.5714], ["C", 0.3333, 0.3333, 0.5714], ["C", 0.5, 0.6667, 0.5714], ["C", 0.5, 0.1667, 0.5714], ["C", 0.6667, 0.5, 0.5714], ["C", 0.8333, 0.8333, 0.5714], ["C", 0.6667, 1.0, 0.5714], ["C", 0.8333, 0.3333, 0.5714], ["C", 0.0, 0.6667, 0.5714], ["C", 0.0, 0.1667, 0.5714], ["Si", 0.1667, 0.5, 0.5268], ["Si", 0.3333, 0.8333, 0.5268], ["Si", 0.1667, 1.0, 0.5268], ["Si", 0.3333, 0.3333, 0.5268], ["Si", 0.5, 0.6667, 0.5268], ["Si", 0.5, 0.1667, 0.5268], ["Si", 0.6667, 0.5, 0.5268], ["Si", 0.8333, 0.8333, 0.5268], ["Si", 0.6667, 1.0, 0.5268], ["Si", 0.8333, 0.3333, 0.5268], ["Si", 0.0, 0.6667, 0.5268], ["Si", 0.0, 0.1667, 0.5268], ["C", 0.1667, 0.6667, 0.5119], ["C", 0.3333, 0.0, 0.5119], ["C", 0.1667, 0.1667, 0.5119], ["C", 0.3333, 0.5, 0.5119], ["C", 0.5, 0.8333, 0.5119], ["C", 0.5, 0.3333, 0.5119], ["C", 0.6667, 0.6667, 0.5119], ["C", 0.8333, 0.0, 0.5119], ["C", 0.6667, 0.1667, 0.5119], ["C", 0.8333, 0.5, 0.5119], ["C", 0.0, 0.8333, 0.5119], ["C", 0.0, 0.3333, 0.5119], ["Si", 0.1667, 0.6667, 0.4675], ["Si", 0.3333, 0.0, 0.4675], ["Si", 0.1667, 0.1667, 0.4675], ["Si", 0.3333, 0.5, 0.4675], ["Si", 0.5, 0.8333, 0.4675], ["Si", 0.5, 0.3333, 0.4675], ["Si", 0.6667, 0.6667, 0.4675], ["Si", 0.8333, 0.0, 0.4675], ["Si", 0.6667, 0.1667, 0.4675], ["Si", 0.8333, 0.5, 0.4675], ["Si", 0.0, 0.8333, 0.4675], ["Si", 0.0, 0.3333, 0.4675], ["C", 1.0, 0.5, 0.4528], ["C", 0.1667, 0.8333, 0.4528], ["C", 0.0, 0.0, 0.4528], ["C", 0.1667, 0.3333, 0.4528], ["C", 0.3333, 0.6667, 0.4528], ["C", 0.3333, 0.1667, 0.4528], ["C", 0.5, 0.5, 0.4528], ["C", 0.6667, 0.8333, 0.4528], ["C", 0.5, 1.0, 0.4528], ["C", 0.6667, 0.3333, 0.4528], ["C", 0.8333, 0.6667, 0.4528], ["C", 0.8333, 0.1667, 0.4528], ["Si", 1.0, 0.5, 0.4082], ["Si", 0.1667, 0.8333, 0.4082], ["Si", 0.0, 0.0, 0.4082], ["Si", 0.1667, 0.3333, 0.4082], ["Si", 0.3333, 0.6667, 0.4082], ["Si", 0.3333, 0.1667, 0.4082], ["Si", 0.5, 0.5, 0.4082], ["Si", 0.6667, 0.8333, 0.4082], ["Si", 0.5, 1.0, 0.4082], ["Si", 0.6667, 0.3333, 0.4082], ["Si", 0.8333, 0.6667, 0.4082], ["Si", 0.8333, 0.1667, 0.4082], ["C", 0.1667, 0.6667, 0.3933], ["C", 0.3333, 0.0, 0.3933], ["C", 0.1667, 0.1667, 0.3933], ["C", 0.3333, 0.5, 0.3933], ["C", 0.5, 0.8333, 0.3933], ["C", 0.5, 0.3333, 0.3933], ["C", 0.6667, 0.6667, 0.3933], ["C", 0.8333, 0.0, 0.3933], ["C", 0.6667, 0.1667, 0.3933], ["C", 0.8333, 0.5, 0.3933], ["C", 0.0, 0.8333, 0.3933], ["C", 0.0, 0.3333, 0.3933], ["H", 0.1667, 0.6667, 0.3681], ["H", 0.3333, 0.0, 0.3681], ["H", 0.1667, 0.1667, 0.3681], ["H", 0.3333, 0.5, 0.3681], ["H", 0.5, 0.8333, 0.3681], ["H", 0.5, 0.3333, 0.3681], ["H", 0.6667, 0.6667, 0.3681], ["H", 0.8333, 0.0, 0.3681], ["H", 0.6667, 0.1667, 0.3681], ["H", 0.8333, 0.5, 0.3681], ["H", 0.0, 0.8333, 0.3681], ["H", 0.0, 0.3333, 0.3681], ["Si", 0.9965, 0.4946, 0.9995], ["Si", 0.1658, 0.8289, 0.0011], ["Si", 0.0023, 0.9955, 0.003], ["Si", 0.1661, 0.3301, 0.9987], ["Si", 0.3334, 0.6604, 0.9989], ["Si", 0.336, 0.1669, 0.0011], ["Si", 0.5026, 0.4971, 0.0011], ["Si", 0.6679, 0.828, 0.9992], ["Si", 0.5006, 0.9975, 0.996], ["Si", 0.6673, 0.3293, 0.9995], ["Si", 0.8346, 0.6648, 0.0014], ["Si", 0.8376, 0.166, 0.999], ["C", 0.1667, 0.6615, 0.0137], ["C", 0.3346, 0.9975, 0.0137], ["C", 0.168, 0.1659, 0.015], ["C", 0.3341, 0.4953, 0.0143], ["C", 0.5003, 0.8306, 0.0126], ["C", 0.5036, 0.3322, 0.0155], ["C", 0.6674, 0.6637, 0.0154], ["C", 0.8336, 0.9974, 0.0141], ["C", 0.668, 0.1631, 0.0132], ["C", 0.8325, 0.497, 0.0146], ["C", 0.0005, 0.829, 0.0169], ["C", 0.0018, 0.332, 0.0147], ["Si", 0.1666, 0.6653, 0.0588], ["Si", 0.3339, 0.9995, 0.0587], ["Si", 0.167, 0.1671, 0.0594], ["Si", 0.3331, 0.4989, 0.059], ["Si", 0.4999, 0.8331, 0.0581], ["Si", 0.5012, 0.3334, 0.0596], ["Si", 0.6666, 0.6661, 0.0596], ["Si", 0.8326, 0.9996, 0.059], ["Si", 0.6667, 0.1657, 0.0583], ["Si", 0.8329, 0.4992, 0.0592], ["Si", 0.9999, 0.8323, 0.0603], ["Si", 0.0004, 0.3333, 0.059], ["C", 0.1667, 0.5, 0.074], ["C", 0.3333, 0.8333, 0.074], ["C", 0.1667, 1.0, 0.074], ["C", 0.3333, 0.3333, 0.074], ["C", 0.5, 0.6667, 0.074], ["C", 0.5, 0.1667, 0.074], ["C", 0.6667, 0.5, 0.074], ["C", 0.8333, 0.8333, 0.074], ["C", 0.6667, 1.0, 0.074], ["C", 0.8333, 0.3333, 0.074], ["C", 0.0, 0.6667, 0.074], ["C", 0.0, 0.1667, 0.074], ["Si", 0.1667, 0.5, 0.1186], ["Si", 0.3333, 0.8333, 0.1186], ["Si", 0.1667, 1.0, 0.1186], ["Si", 0.3333, 0.3333, 0.1186], ["Si", 0.5, 0.6667, 0.1186], ["Si", 0.5, 0.1667, 0.1186], ["Si", 0.6667, 0.5, 0.1186], ["Si", 0.8333, 0.8333, 0.1186], ["Si", 0.6667, 1.0, 0.1186], ["Si", 0.8333, 0.3333, 0.1186], ["Si", 0.0, 0.6667, 0.1186], ["Si", 0.0, 0.1667, 0.1186], ["C", 0.1667, 0.6667, 0.1334], ["C", 0.3333, 0.0, 0.1334], ["C", 0.1667, 0.1667, 0.1334], ["C", 0.3333, 0.5, 0.1334], ["C", 0.5, 0.8333, 0.1334], ["C", 0.5, 0.3333, 0.1334], ["C", 0.6667, 0.6667, 0.1334], ["C", 0.8333, 0.0, 0.1334], ["C", 0.6667, 0.1667, 0.1334], ["C", 0.8333, 0.5, 0.1334], ["C", 0.0, 0.8333, 0.1334], ["C", 0.0, 0.3333, 0.1334], ["Si", 0.1667, 0.6667, 0.1779], ["Si", 0.3333, 0.0, 0.1779], ["Si", 0.1667, 0.1667, 0.1779], ["Si", 0.3333, 0.5, 0.1779], ["Si", 0.5, 0.8333, 0.1779], ["Si", 0.5, 0.3333, 0.1779], ["Si", 0.6667, 0.6667, 0.1779], ["Si", 0.8333, 0.0, 0.1779], ["Si", 0.6667, 0.1667, 0.1779], ["Si", 0.8333, 0.5, 0.1779], ["Si", 0.0, 0.8333, 0.1779], ["Si", 0.0, 0.3333, 0.1779], ["C", 1.0, 0.5, 0.1926], ["C", 0.1667, 0.8333, 0.1926], ["C", 0.0, 0.0, 0.1926], ["C", 0.1667, 0.3333, 0.1926], ["C", 0.3333, 0.6667, 0.1926], ["C", 0.3333, 0.1667, 0.1926], ["C", 0.5, 0.5, 0.1926], ["C", 0.6667, 0.8333, 0.1926], ["C", 0.5, 1.0, 0.1926], ["C", 0.6667, 0.3333, 0.1926], ["C", 0.8333, 0.6667, 0.1926], ["C", 0.8333, 0.1667, 0.1926], ["Si", 1.0, 0.5, 0.2372], ["Si", 0.1667, 0.8333, 0.2372], ["Si", 0.0, 0.0, 0.2372], ["Si", 0.1667, 0.3333, 0.2372], ["Si", 0.3333, 0.6667, 0.2372], ["Si", 0.3333, 0.1667, 0.2372], ["Si", 0.5, 0.5, 0.2372], ["Si", 0.6667, 0.8333, 0.2372], ["Si", 0.5, 1.0, 0.2372], ["Si", 0.6667, 0.3333, 0.2372], ["Si", 0.8333, 0.6667, 0.2372], ["Si", 0.8333, 0.1667, 0.2372], ["C", 0.1667, 0.6667, 0.252], ["C", 0.3333, 0.0, 0.252], ["C", 0.1667, 0.1667, 0.252], ["C", 0.3333, 0.5, 0.252], ["C", 0.5, 0.8333, 0.252], ["C", 0.5, 0.3333, 0.252], ["C", 0.6667, 0.6667, 0.252], ["C", 0.8333, 0.0, 0.252], ["C", 0.6667, 0.1667, 0.252], ["C", 0.8333, 0.5, 0.252], ["C", 0.0, 0.8333, 0.252], ["C", 0.0, 0.3333, 0.252], ["H", 0.1667, 0.6667, 0.2772], ["H", 0.3333, 0.0, 0.2772], ["H", 0.1667, 0.1667, 0.2772], ["H", 0.3333, 0.5, 0.2772], ["H", 0.5, 0.8333, 0.2772], ["H", 0.5, 0.3333, 0.2772], ["H", 0.6667, 0.6667, 0.2772], ["H", 0.8333, 0.0, 0.2772], ["H", 0.6667, 0.1667, 0.2772], ["H", 0.8333, 0.5, 0.2772], ["H", 0.0, 0.8333, 0.2772], ["H", 0.0, 0.3333, 0.2772], ["Ti", 0.8419, 0.3415, 0.9327], ["O", 0.6545, 0.364, 0.8453], ["O", 0.6622, 0.319, 0.6855], ["O", 0.1557, 0.5028, 0.7335], ["Ti", 0.9241, 0.9633, 0.8865], ["O", 0.5193, 0.5321, 0.6843], ["O", 0.3097, 0.8073, 0.7379], ["O", 0.597, 0.0384, 0.7357], ["Ti", 0.7562, 0.5058, 0.8717], ["Ti", 0.202, 0.1972, 0.712], ["Ti", 0.2958, 0.0068, 0.884], ["O", 0.343, 0.5715, 0.7889], ["O", 0.4624, 0.1422, 0.8067], ["Be", 0.3084, 0.5583, 0.8283], ["Ti", 0.8749, 0.2343, 0.8007], ["O", 0.8653, 0.2584, 0.8459], ["O", 0.6222, 0.7323, 0.7965], ["O", 0.2525, 0.8834, 0.8474], ["Ti", 0.6635, 0.2266, 0.7223], ["O", 0.2298, 0.4797, 0.8958], ["O", 0.851, 0.4186, 0.7967], ["O", 0.0112, 0.9269, 0.8524], ["O", 0.5716, 0.0195, 0.8414], ["O", 0.5122, 0.642, 0.9131], ["Ti", 0.992, 0.3244, 0.7115], ["O", 0.3585, 0.3475, 0.9133], ["O", 0.1384, 0.9189, 0.9065], ["O", 0.6824, 0.1587, 0.9092], ["O", 0.9562, 0.6399, 0.839], ["O", 0.4999, 0.9994, 0.9583], ["O", 0.8399, 0.6768, 0.9623], ["O", 0.1959, 0.2417, 0.7913], ["Ti", 0.4082, 0.845, 0.8522], ["O", 0.1522, 0.3135, 0.6836], ["O", 0.3267, 0.6343, 0.9605], ["O", 0.0184, 0.7014, 0.7321], ["O", 0.4983, 0.0014, 0.6824], ["O", 0.0872, 0.2582, 0.8617], ["O", 0.7674, 0.9777, 0.8754], ["Ti", 0.3311, 0.2018, 0.8143], ["Ti", 0.0528, 0.0573, 0.7769], ["Ti", 0.2131, 0.4113, 0.7645], ["Ti", 0.72, 0.114, 0.8704], ["O", 0.5308, 0.7469, 0.7395], ["O", 0.8486, 0.1906, 0.684], ["O", 0.8603, 0.1809, 0.9604], ["Ti", 0.5666, 0.5687, 0.8237], ["O", 0.3572, 0.193, 0.9634], ["O", 0.894, 0.4552, 0.8925], ["O", 0.9665, 0.4746, 0.9609], ["Ti", 0.0121, 0.8446, 0.9418], ["O", 0.4453, 0.1477, 0.9102], ["O", 0.1879, 0.0184, 0.801], ["Ti", 0.6704, 0.6707, 0.9336], ["O", 0.7234, 0.5614, 0.799], ["O", 0.0222, 0.0031, 0.6836], ["O", 0.0216, 0.0977, 0.914], ["Ti", 0.0612, 0.8385, 0.8242], ["O", 0.1185, 0.0196, 0.7378], ["Be", 0.5, 0.3956, 0.7533], ["Ti", 0.9903, 0.8394, 0.7116], ["O", 0.589, 0.3049, 0.7515], ["O", 0.0216, 0.4994, 0.6841], ["O", 0.1375, 0.8136, 0.6832], ["O", 0.1517, 0.537, 0.8412], ["O", 0.6828, 0.6266, 0.8559], ["O", 0.6189, 0.5601, 0.7444], ["Ti", 0.7578, 0.7105, 0.7737], ["O", 0.6378, 0.833, 0.6845], ["O", 0.6574, 0.4773, 0.9097], ["O", 0.3209, 0.1776, 0.6841], ["O", 0.8491, 0.315, 0.7365], ["O", 0.9028, 0.0846, 0.7915], ["Ti", 0.0424, 0.398, 0.8759], ["O", 0.4346, 0.6971, 0.8449], ["O", 0.0604, 0.3901, 0.7906], ["O", 0.3259, 0.7016, 0.6845], ["Be", 0.5337, 0.0339, 0.8035], ["O", 0.6835, 0.1647, 0.7912], ["Ti", 0.0333, 0.5576, 0.811], ["O", 0.145, 0.7292, 0.7921], ["Be", 0.2961, 0.8102, 0.7747], ["O", 0.3371, 0.343, 0.739], ["O", 0.6658, 0.3268, 0.9599], ["O", 0.0098, 0.9827, 0.9647], ["Be", 0.4864, 0.738, 0.7784], ["O", 0.9405, 0.8462, 0.7911], ["Ti", 0.3406, 0.5125, 0.9323], ["Ti", 0.4917, 0.8726, 0.7141], ["O", 0.3666, 0.4396, 0.8405], ["O", 0.6736, 0.8057, 0.961], ["Ti", 0.491, 0.3067, 0.9342], ["O", 0.1421, 0.815, 0.9628], ["O", 0.4403, 0.864, 0.793], ["O", 0.3009, 0.1699, 0.8591], ["O", 0.8259, 0.8151, 0.7343], ["Be", 0.5166, 0.042, 0.9233], ["Ti", 0.6458, 0.3302, 0.7969], ["Ti", 0.1536, 0.6687, 0.7127], ["O", 0.5104, 0.4981, 0.9613], ["Be", 0.0116, 0.211, 0.939], ["O", 0.8466, 0.7908, 0.9104], ["Ti", 0.2695, 0.3252, 0.8742], ["Ti", 0.6384, 0.68, 0.711], ["O", 0.0578, 0.2264, 0.7384], ["O", 0.4198, 0.9171, 0.8932], ["O", 0.9736, 0.2986, 0.9132], ["O", 0.8244, 0.7, 0.684], ["O", 0.1619, 0.3282, 0.9596], ["O", 0.4811, 0.3798, 0.7947]]}, "definitions": "The barrier for holes is the channel's valence edge less the insulator's, and that for electrons is the insulator's conduction edge less the channel's. By our own rule, the glass's valence edge passes over one filled level for every 20 anions, which in oxides usually puts it 0.2 to 0.7 eV under the highest, and with nitrogen can put it further. Its conduction edge passes over up to as many empty levels that are spread over fewer than ten atoms.", "run_times": ["r²SCAN and HSE06 on the channel's crystal (8 atoms): 8 s on 16 vCPUs (Intel Xeon).", "melt, quench and vibrations of the glass with PET-MAD, 6 runs (112 atoms): 3,502 to 3,728 s each on 4 vCPUs (AMD EPYC).", "r²SCAN relaxation of the glass in the DFT code, 6 runs (112 atoms): 191 to 747 s each on 16 vCPUs (AMD EPYC).", "levels of the glass in the DFT code, once with HSE06 and twice with dielectric-dependent PBE0, 6 runs (112 atoms): 295 to 376 s each on 16 vCPUs (AMD EPYC).", "melt and quench of the insulator on the channel with PET-MAD, 10 runs (278 atoms): 843 to 2,107 s each on 16 vCPUs (AMD EPYC, Intel Xeon).", "r²SCAN relaxation of the stack in the DFT code, 10 runs (374 atoms): 206 to 611 s each on 16 vCPUs (AMD EPYC, Intel Xeon)."]}